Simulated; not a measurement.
{"formula": "Sb2TeS2", "space_group": "R3m", "property": "Raman spectrum", "method": {"name": "harmonic modes at Γ, from force constants by displacements in r²SCAN+rVV10, and Born charges and Raman tensors by perturbation theory in r²SCAN, with Placzek's formula for a powder's areas at 532 nm and 300 K, off resonance", "program": "The DFT code, with our own scripts for the modes, their symmetries and their areas", "known_error": "In our tests on 40 insulators, half of 110 measured Raman lines were met within 1.4%, and nine in ten within 7%; the line of largest area was the one that is measured strongest in 8 of 10 crystals (whose spectra we took from memory), and no efficiency was set against a measured one."}, "notes": ["Strongest means of largest area. Widths aren't calculated, and a narrow line may stand taller.", "Only a few kinds of bond are examined in naming a mode's motion, so it may also stretch others.", "Polar modes are given at their transverse frequencies, with only the Raman area that is scattered within about 15 cm⁻¹ of those. Their longitudinal and oblique waves scatter at other frequencies, and are left out of the lines, the total and the shares.", "Wavevectors q are in the reciprocal axes of the conventional cell.", "The values leave out spin–orbit coupling.", "The remaining notes are on the crystal's structure and ground state.", "Without spin–orbit coupling, a narrow gap in r²SCAN+rVV10 of a compound of Sb, Te, Hg or Tl can be too wide as well as too narrow.", "With spin–orbit coupling a gap in r²SCAN+rVV10 is usually too narrow, so it needn't be nearer the real one than the gap without."], "caution": "Some of these results are doubtful; see the notes after them.", "values": {"lines_allowed_by_symmetry": 8, "strongest_line_cm-1": 135, "strongest_line_percent_of_area": 40, "strongest_line_efficiency_1e-9_per_cm_per_sr": 160000, "total_efficiency_1e-9_per_cm_per_sr": 390000, "lines": [{"frequency_cm-1": 35, "symmetry": "E", "area_percent_of_strongest": null, "kinetic_energy_and_motion": "Sb 78%, Te 20%"}, {"frequency_cm-1": 77, "symmetry": "E", "area_percent_of_strongest": 18, "kinetic_energy_and_motion": "S 61%, Sb 37%; stretches Sb–S"}, {"frequency_cm-1": 85, "symmetry": "A1", "area_percent_of_strongest": 35, "kinetic_energy_and_motion": "Sb 57%, Te 27%, S 16%"}, {"frequency_cm-1": 135, "symmetry": "E", "area_percent_of_strongest": 100, "kinetic_energy_and_motion": "Te 49%, Sb 28%, S 23%"}, {"frequency_cm-1": 191, "symmetry": "A1", "area_percent_of_strongest": 11, "kinetic_energy_and_motion": "Sb 49%, Te 42%"}, {"frequency_cm-1": 210, "symmetry": "E", "area_percent_of_strongest": 47, "kinetic_energy_and_motion": "S 99%; stretches Sb–S"}, {"frequency_cm-1": 221, "symmetry": "A1", "area_percent_of_strongest": 4, "kinetic_energy_and_motion": "S 79%, Sb 21%; stretches Sb–S"}, {"frequency_cm-1": 251, "symmetry": "A1", "area_percent_of_strongest": 36, "kinetic_energy_and_motion": "S 82%, Sb 17%"}], "optical_modes_by_where_symmetry_allows_them": {"Raman and infrared": "4A1 + 4E"}, "mean_electronic_permittivity": 20.58}, "structure": {"cell": {"a": 4.026, "c": 28.719}, "sites": [["Sb", "3a", 0, 0, 0], ["Sb", "3a", 0, 0, 0.2121], ["Te", "3a", 0, 0, 0.3958], ["S", "3a", 0, 0, 0.6048], ["S", "3a", 0, 0, 0.8312]], "relaxed_in": "r²SCAN+rVV10", "starting_structure": "a calculated one from the Alexandria database"}, "ground_state": {"method": "r²SCAN+rVV10", "program": "dft", "energy_above_hull_meV_per_atom": 44, "magnetic_order": "none"}, "notes_on_the_results": {"notes": ["Its lines under 50 cm⁻¹ aren't counted among the strongest, in the shares or in the efficiencies. They lie close to the laser's own line, and their areas go nearly as the inverse square of an unsure frequency. As calculated, and in percent of the strongest line above 50 cm⁻¹, the area is 88 at 35 cm⁻¹.", "For the three strongest lines above 50 cm⁻¹, the sites with at least 15% of the kinetic energy are: Te (49%) and Sb1 (26%) in the E line at 135 cm⁻¹; S1 (55%) and S2 (45%) in the E line at 210 cm⁻¹; S2 (71%) in the A1 line at 251 cm⁻¹. An element's sites are numbered in the structure's order.", "With a least direct gap of only 0.87 eV in r²SCAN+rVV10, the Raman strengths are rough, and in our test a gap of 1.2 eV gave ZnO the wrong strongest line. They grow fast as a gap narrows, so any error in the gap shows in them, and a laser of 2.33 eV that is near the real gap, or above it, gives other strengths, by resonance.", "Its harmonic spectrum, by frozen waves, has a mode of 47i cm⁻¹ at q = (1/2, 0, 1/2), so the crystal may distort at 0 K, and all of this is for the undistorted structure."]}, "run_times": {"this_property": ["r²SCAN+rVV10 finite-difference Γ-point phonons with their ground state, 2 runs (5 atoms): 26 s (200 k-points) and 56 s (722 k-points) on 16 vCPUs (AMD EPYC).", "r²SCAN DFPT permittivity and Born charges with their ground state (5 atoms, 200 k-points, 1,350-point k-mesh for the density and further k-points of its own for the field's response): 66 s on 16 vCPUs (AMD EPYC).", "r²SCAN DFPT Raman tensors and χ⁽²⁾ with their ground state (5 atoms, 6×6×6 k-mesh, 19×19×19 k-mesh for the density and further k-points of its own for the field's response): 6.2 min on 16 vCPUs (AMD EPYC).", "Together these used 2.3 vCPU-hours."]}}